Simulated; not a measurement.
{"reaction": "SnMe3(tBu) → SnMe3 + tBu", "what": "Loss of tBu from (tert-butyl)trimethyltin as a radical, in the gas", "ligands": {"Me": "methyl", "tBu": "tert-butyl"}, "about": "Each species is calculated as one uncharged molecule in vacuum, in its lowest form found, whatever its form in a real solid, liquid or vapour. Molecules are chosen to fill series, and some have never been made.", "series": ["Loss of tBu from MMe3(tBu) as a radical, in the gas", "Loss of X from SnMe3X as a radical, in the gas", "Loss of tBu from Sn(tBu)Z3 as a radical, in the gas"], "method": {"program": "The DFT code, in Gaussian basis sets, with all electrons and scalar relativity (X2C).", "structures": "Shapes, conformers and spins were searched with the learned potential OrbMol-v2. The lowest few of each spin were then relaxed in PBE0-D3(BJ), which also gave the harmonic vibrations. That used x2c-TZVPPall on C and H, and the energies' basis on other atoms.", "energies": "Single points on those structures, each with a search for lower electronic states, in x2c-TZVPPall (quadruple zeta from K on) with added diffuse functions, and with no counterpoise correction. Open shells are unrestricted, and so is a singlet where that lowers it. Each species has the spin that is lowest in ωB97M-V, which is the main method. ωB97M(2) is a double hybrid.", "CCSD(T)": "On restricted Hartree–Fock orbitals, in x2c-TZVPPall, plus MP2's change on going to x2c-QZVPPall with added diffuse functions. Hf to Hg instead have cc-pwCVTZ-PP and cc-pwCVQZ-PP, with core potentials. The valence is correlated, with any shells just under it, and the rest is frozen. It isn't extrapolated to a complete basis.", "thermal_terms": "An ideal gas at 1 bar, of rigid rotors with PBE0-D3(BJ)'s unscaled harmonic vibrations. The entropy of modes under about 100 cm⁻¹ is damped by Grimme's formula. Only one conformer counts, so entropies and free energies of floppy molecules are rough. All the methods share these terms, and the spin–orbit shift.", "charges_and_bond_orders": "Intrinsic charges and spin populations come from the DFT code's own form of intrinsic atomic orbitals, and bond orders are Wiberg–Mayer indices in similar orbitals.", "spin_orbit_coupling": "Its shift is that of self-consistent two-component PBE0, in a triple-zeta basis with spin–orbit core potentials on heavy atoms. A light degenerate radical has its first-order lowering instead, and a free F, Cl or Br atom has its hydride's shift plus that lowering (an atom's from the DFT code's built-in PBE atom)."}, "check_against_measurements": "On 36 measured main-group bond enthalpies (nearly all to H, halogens or alkyls, and none of them to Ga or In), ωB97M-V is off by a mean of 10 kJ/mol (3.1%), and passes the marks that were set beforehand. Its changes between like molecules are 18% off, and 40 of the 40 clear ones have the right sign. The other methods' mean errors are PBE0-D3(BJ) 4.7% on 39, r²SCAN-D4 5.4% on 39, ωB97M(2) 3.3%, CCSD(T) 3.3% on 38. Cases that the two ωB97M functionals were probably fitted to don't count for those.", "check_of_the_search": "Of 139 random reactions that were searched again, with 2.5 times the effort and other random starts, 0 of 263 species and 2 of 32 saddles came out over 4 kJ/mol lower. The largest fall in a barrier was 41 kJ/mol (13%). The reaction enthalpies moved by a mean of 0.1 kJ/mol (0.04%). That leaves out 1 whose repeat hadn't ended.", "products_less_reactants": {"enthalpy_at_298_K_kJ_per_mol": {"ωB97M-V": 252.5, "PBE0-D3(BJ)": 235.5, "r²SCAN-D4": 217.3, "ωB97M(2)": 261.6, "CCSD(T)": 262.7}, "agreement": "The 5 values agree on its sign. They span 45 kJ/mol, or 18% of ωB97M-V's.", "its_parts_kJ_per_mol": {"ωB97M-V electronic energy": 263.6, "spin–orbit shift": -0.2, "PBE0-D3(BJ) zero-point energy": -13.1, "heating to 298 K": 2.2}, "PBE0-D3(BJ)_entropy_at_298_K_J_per_mol_K": 200, "ωB97M-V_Gibbs_energy_at_1_bar_kJ_per_mol": {"298 K": 193, "500 K": 152, "700 K": 111}, "D3(BJ)_dispersion's_part_of_PBE0's_value_kJ_per_mol": 20.4}, "the_broken_bond_in_PBE0-D3(BJ)": {"ligand": "tBu", "distances_Å": {"Sn–C": 2.182}, "bond_order": 0.8, "relaxed_force_constant_N_per_m": 190, "ligand's_intrinsic_charge_e": -0.26, "ligand's_Bader_charge_e": -0.37, "electronic_energy_to_part_the_unrelaxed_fragments_kJ_per_mol": 282, "their_relaxation_afterwards_kJ_per_mol": {"the rest": -1, "the ligand": -35}}, "ceilings_on_the_rate": {"method": "A rough ceiling, as no path was searched: the equilibrium constant, times the rate at which the two products would rejoin if every collision of hard spheres 5 Å across did so, and at most kT/h. A barrier to rejoining, a change of spin or the need to line up makes the real rate lower, perhaps by powers of ten. It's the forward rate alone, in the high-pressure limit, so a small molecule at a reactor's pressure can be far slower, and a surface far faster. The rates aren't checked against measurements, and an error of 10 kJ/mol changes one 8-fold at 300 °C. The methods share their entropies, whose error can be tenfold too, and isn't in the spread.", "200 °C": {"log10_of_the_rate_per_s": {"ωB97M-V": -7.6, "PBE0-D3(BJ)": -5.7, "r²SCAN-D4": -3.7, "ωB97M(2)": -8.6, "CCSD(T)": -8.7}, "spread_across_methods_in_powers_of_ten": 5.0, "in_ωB97M-V": {"set_by": "the products' parting", "ΔH_kJ_per_mol": 251, "log10_of_the_prefactor_of_exp(−ΔH/RT)_per_s": 20.1}}, "300 °C": {"log10_of_the_rate_per_s": {"ωB97M-V": -2.7, "PBE0-D3(BJ)": -1.2, "r²SCAN-D4": 0.5, "ωB97M(2)": -3.6, "CCSD(T)": -3.6}, "spread_across_methods_in_powers_of_ten": 4.1, "in_ωB97M-V": {"set_by": "the products' parting", "ΔH_kJ_per_mol": 250, "log10_of_the_prefactor_of_exp(−ΔH/RT)_per_s": 20.0}}, "400 °C": {"log10_of_the_rate_per_s": {"ωB97M-V": 0.7, "PBE0-D3(BJ)": 2.0, "r²SCAN-D4": 3.4, "ωB97M(2)": 0.0, "CCSD(T)": -0.1}, "spread_across_methods_in_powers_of_ten": 3.5, "in_ωB97M-V": {"set_by": "the products' parting", "ΔH_kJ_per_mol": 248, "log10_of_the_prefactor_of_exp(−ΔH/RT)_per_s": 20.0}}}, "species": [{"species": "SnMe3(tBu)", "name": "(tert-butyl)trimethyltin", "formula": "C7H18Sn", "spin": "singlet", "starts_relaxed": {"by the learned potential": 24, "by DFT, until clearly higher": 2}, "in_PBE0-D3(BJ)": {"bonds_to_the_centre": [{"ligand": "Me", "count": 3, "distances_Å": {"Sn–C": 2.152}, "bond_order": 0.88, "relaxed_force_constant_N_per_m": 208, "ligand's_intrinsic_charge_e": -0.29}, {"ligand": "tBu", "count": 1, "distances_Å": {"Sn–C": 2.182}, "bond_order": 0.8, "relaxed_force_constant_N_per_m": 190, "ligand's_intrinsic_charge_e": -0.26}], "angles_degrees": {"C–Sn–C": [109, 110]}, "centre's_charge_e": {"intrinsic": 1.14, "Bader": 1.58}, "dipole_moment_D": 0.05, "highest_filled_level_eV": -6.7, "orbital_gap_eV": 6.34, "zero_point_energy_kJ_per_mol": 599.3, "entropy_at_298_K_J_per_mol_K": 487, "strongest_harmonic_infrared_bands_[cm⁻¹,km/mol]": [[773, 177], [3002, 185], [3074, 84], [3105, 72], [3151, 51]], "atoms_Å": "Sn 0.000 0.000 0.000; C 0.727 -1.340 -1.518; H -0.021 -1.467 -2.301; H 1.637 -0.943 -1.968; H 0.951 -2.317 -1.089; C -0.592 1.861 -0.902; H 0.235 2.280 -1.476; H -0.882 2.579 -0.135; H -1.437 1.706 -1.573; C 1.552 0.360 1.445; H 1.175 0.971 2.266; H 2.387 0.883 0.979; H 1.917 -0.584 1.851; C -1.260 -2.110 1.793; C -1.722 -0.900 0.992; C -2.353 0.126 1.923; C -2.732 -1.333 -0.062; H -0.537 -1.836 2.566; H -0.799 -2.870 1.157; H -2.113 -2.582 2.297; H -3.222 -0.307 2.436; H -1.656 0.462 2.695; H -2.703 1.009 1.381; H -3.087 -0.489 -0.660; H -2.315 -2.076 -0.746; H -3.611 -1.785 0.415"}}, {"species": "SnMe3", "name": "trimethyltin", "formula": "C3H9Sn", "spin": "doublet", "⟨S²⟩_in_ωB97M-V": 0.752, "starts_relaxed": {"by the learned potential": 16, "by DFT, until clearly higher": 1}, "in_PBE0-D3(BJ)": {"bonds_to_the_centre": [{"ligand": "Me", "count": 3, "distances_Å": {"Sn–C": 2.164}, "bond_order": 0.91, "relaxed_force_constant_N_per_m": 194, "ligand's_intrinsic_charge_e": -0.28}], "angles_degrees": {"C–Sn–C": [108]}, "centre's_charge_e": {"intrinsic": 0.84, "Bader": 1.14}, "centre's_intrinsic_spin_population": 0.81, "dipole_moment_D": 0.38, "highest_filled_level_eV": -5.3, "orbital_gap_eV": 2.93, "zero_point_energy_kJ_per_mol": 280.2, "entropy_at_298_K_J_per_mol_K": 373, "strongest_harmonic_infrared_bands_[cm⁻¹,km/mol]": [[513, 70], [776, 134], [3052, 39], [3145, 23], [3166, 16]], "atoms_Å": "Sn 0.000 0.000 0.000; C 1.465 -0.328 1.559; H 2.473 -0.183 1.174; H 1.284 0.391 2.361; H 1.377 -1.337 1.961; C -1.965 -0.223 0.880; H -2.063 0.494 1.698; H -2.096 -1.230 1.273; H -2.740 -0.026 0.140; C 0.196 2.050 -0.667; H -0.552 2.279 -1.426; H 0.046 2.709 0.191; H 1.188 2.225 -1.080"}}, {"species": "tBu", "name": "tert-butyl radical", "formula": "C4H9", "smiles": "C[C](C)C", "spin": "doublet", "⟨S²⟩_in_ωB97M-V": 0.754}], "run_times": ["search over shapes, conformers and spins, with the learned potential OrbMol-v2, 3 runs (13 to 26 atoms): 9 to 156 s each on 4 vCPUs (AMD EPYC).", "PBE0-D3(BJ) relaxations and vibrations, in the DFT code (26 atoms): 401 s on 8 vCPUs (AMD EPYC).", "single points in four functionals, with PBE0's charges and bond orders, in the DFT code (26 atoms): 244 s on 8 vCPUs (AMD EPYC).", "PBE0-D3(BJ) relaxations and vibrations, in the DFT code, 2 runs (13 atoms): 42 to 248 s each on 4 vCPUs (AMD EPYC).", "single points in four functionals, with PBE0's charges and bond orders, in the DFT code, 2 runs (13 atoms): 39 to 102 s each on 4 vCPUs (AMD EPYC).", "PBE0 single points without and with spin–orbit coupling, in the DFT code (26 atoms): 22 s on 8 vCPUs (AMD EPYC).", "CCSD(T) in a triple-zeta basis, and MP2 in a quadruple-zeta one, in the DFT code (26 atoms): 22 s on one H200.", "PBE0 single points without and with spin–orbit coupling, in the DFT code, 2 runs (13 atoms): 26 to 35 s each on 4 vCPUs (AMD EPYC).", "CCSD(T) in a triple-zeta basis, and MP2 in a quadruple-zeta one, in the DFT code (13 atoms): 183 s on 16 vCPUs (AMD EPYC).", "CCSD(T) in a triple-zeta basis, and MP2 in a quadruple-zeta one, in the DFT code (13 atoms): 83 s on 8 vCPUs (AMD EPYC).", "PBE0-D3(BJ) single points of the two unrelaxed fragments, in the DFT code (13 atoms): 8 s on 8 vCPUs (AMD EPYC)."]}